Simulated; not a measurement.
{"formula": "Fe2Pd3Pt4", "space_group": "C2/m", "property": "magnetic ground state among collinear orders", "method": {"name": "r²SCAN", "program": "dft", "known_error": "On metals of V to Ni other than oxides and halides in our tests, it told rightly whether a magnet has a net moment or is an antiferromagnet in 82 of 96, made strong magnets' net moments 14% too large on average, and gave moments to 13 of 22 that have no magnetic order. Its competing phases and elements may have used any of our builds. Put on one zero, their energies agreed within 0.13 meV per atom in nine of ten, but about one magnetic run in fifty ended in another state."}, "notes": ["The moments are spins alone, and a site's is that within a sphere whose radius is about 0.4 of its atom's shortest bond.", "A label such as Pd1 counts that element's sites, in the structure's order.", "The values with spin–orbit coupling rest on a further run, with no atom moved and the spins started along c. All the others leave it out.", "Moments that are too large can reverse the polarisation's sign, as they do in iron.", "r²SCAN puts the magnetic metals Cr, Fe and Co too low in energy beside many of their compounds, so one that has been made can seem unstable, most of all where that element is among its competing phases.", "In our tests r²SCAN made most magnetic metals' net moments too large, a few by over half. A weak moment can be several times too large, and even a large one may not be real."], "caution": "Some of these results are doubtful; see the notes after them.", "values": {"magnetic_order": "ferromagnetic", "kind_of_order_is_decided_in_this_method": true, "net_moment_μB_per_formula_unit": 8.93, "magnetisation_T": 0.79, "site_moments_μB": {"Fe": 3.52, "Pd1": 0.26, "Pd2": 0.26, "Pt1": 0.36, "Pt2": 0.35}, "spin_polarisation_at_fermi_level_percent": -35, "with_spin_orbit": {"sizes_of_spin_moments_μB": {"Fe": 3.51, "Pd": 0.24, "Pt": 0.33}, "net_spin_moment_μB_per_formula_unit": 8.77}, "without_it_on_the_same_k_points": {"sizes_of_spin_moments_μB": {"Fe": 3.52, "Pd": 0.26, "Pt": 0.36}, "net_spin_moment_μB_per_formula_unit": 8.94}, "list_of_orders": [{"order": "parallel spins", "energy_meV_per_magnetic_atom": 0}, {"order": "spins opposed in none of the Fe–Fe pairs at 3.87 Å, none at 4.69 Å and all at 4.79 Å", "energy_meV_per_magnetic_atom": 23}, {"order": "spins opposed in all of the Fe–Fe pairs at 3.87 Å, all at 4.69 Å and none at 4.79 Å", "energy_meV_per_magnetic_atom": 57}, {"order": "spins opposed in none of the Fe–Fe pairs at 3.87 Å, all at 4.69 Å and none at 4.79 Å", "energy_meV_per_magnetic_atom": 77}]}, "structure": {"cell": {"a": 8.628, "b": 3.905, "c": 8.206, "beta": 107.91}, "sites": [["Fe", "4i", 0.3326, 0, 0.7801], ["Pd", "2a", 0, 0, 0], ["Pd", "4i", 0.332, 0, 0.4482], ["Pt", "4i", 0.0031, 0, 0.6704], ["Pt", "4i", 0.3333, 0, 0.1105]], "relaxed_in": "r²SCAN", "starting_structure": "a calculated one from the Alexandria database"}, "ground_state": {"method": "r²SCAN", "program": "dft", "energy_above_hull_meV_per_atom": 16}, "notes_on_the_results": {"notes": ["By their coarse meshes of k-points, the list's energies can be several meV off.", "The polarisation is averaged over about 0.1 eV, and is negative since it favours the minority spin.", "This is the lowest state found from 14 collinear starts. The list's distances and energies, per Fe, are from rougher runs with fewer k-points, on the structure relaxed from parallel spins. With the two compared states relaxed and with the full k-points, the best other state lies 22 meV per Fe higher. The list leaves out further states, from +82 up."]}}